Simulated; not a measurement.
{"material": "amorphous Hf₈₄Mg₁₆ oxide", "nominal_atomic_percent": {"Hf": 29.58, "Mg": 5.63, "O": 64.79}, "how_its_cells_were_made": "The learned potential PET-MAD-S 1.6 cooled 6 melts of about 100 atoms (starting temperature 4300 to 4500 K) at 94 to 290 K/ps, with its pressure corrected to DFT's, to 45% of their starting temperature, and then to 300 K in a few ps. VASP, in r²SCAN+rVV10 without spin, then relaxed each glass's atoms and volume at 0 K. Springs kept the hot anions from pairing. So fast a quench leaves more disorder than a real glass has, and the composition may really crystallise or unmix.", "cell": "Number 2 of 6. One cell's values scatter about the glass's.", "atoms_in_the_cell": {"Hf": 30, "Mg": 5, "O": 65}, "structure": {"method": "A learned potential's quench, last relaxed in r²SCAN+rVV10 by our DFT code.", "cubic_cell_side_angstrom": 10.589, "positions_angstrom": {"Hf": [[3.72, 3.51, 8.34], [9.75, 1.46, 6.74], [8.29, 6.46, 2.65], [7.47, 3.29, 1.04], [7.35, 0.78, 4.94], [9.5, 9.27, 3.76], [9.91, 9.5, 9.12], [3.32, 6.17, 10.27], [9.55, 5.99, 9.82], [5.0, 0.76, 10.1], [0.4, 0.92, 1.65], [4.45, 5.69, 2.8], [1.27, 4.28, 0.93], [3.21, 9.4, 3.29], [6.94, 4.09, 4.56], [7.11, 9.26, 7.71], [6.26, 5.94, 7.64], [10.09, 3.82, 4.21], [1.39, 9.28, 5.97], [2.56, 8.97, 8.96], [0.89, 4.27, 7.3], [9.32, 6.69, 6.52], [6.42, 7.7, 0.24], [3.2, 3.66, 5.07], [4.22, 0.26, 6.81], [4.68, 2.0, 2.46], [7.72, 10.4, 1.16], [1.14, 6.62, 4.0], [0.95, 8.32, 1.1], [6.1, 7.81, 4.8]], "Mg": [[9.58, 2.56, 9.74], [1.52, 1.23, 9.29], [7.0, 2.73, 7.98], [3.26, 6.79, 6.61], [1.55, 1.25, 4.54]], "O": [[10.15, 7.37, 2.72], [1.03, 9.96, 10.19], [0.16, 2.03, 3.23], [0.89, 8.83, 7.9], [0.98, 2.28, 0.31], [0.08, 6.0, 8.04], [9.17, 10.51, 5.35], [0.32, 5.4, 5.57], [4.68, 0.06, 2.85], [0.53, 4.84, 2.81], [8.62, 2.58, 5.12], [7.71, 3.26, 9.71], [9.87, 9.79, 1.71], [3.3, 9.11, 7.05], [9.76, 3.29, 7.64], [5.71, 3.87, 1.84], [1.07, 6.25, 0.3], [7.87, 6.0, 0.64], [2.83, 8.15, 0.17], [4.02, 2.29, 6.47], [3.12, 4.94, 1.49], [8.21, 5.91, 8.27], [2.81, 5.42, 4.09], [8.37, 4.16, 2.78], [5.08, 6.63, 6.1], [10.1, 0.93, 8.69], [9.88, 7.91, 10.36], [4.92, 4.24, 4.28], [2.14, 7.65, 2.58], [3.25, 0.36, 8.85], [5.56, 10.38, 8.26], [3.0, 7.05, 8.5], [4.61, 7.81, 3.45], [4.97, 6.61, 0.92], [7.84, 10.52, 3.2], [1.88, 2.69, 8.1], [6.31, 2.17, 3.99], [8.98, 1.53, 0.92], [1.08, 3.09, 5.44], [6.25, 7.74, 8.82], [5.79, 9.62, 0.4], [9.96, 4.27, 0.11], [5.27, 2.35, 8.89], [2.4, 4.43, 9.68], [10.42, 7.94, 5.31], [8.62, 5.4, 4.9], [7.97, 9.88, 9.65], [6.04, 9.82, 5.73], [6.42, 1.46, 1.02], [3.1, 10.47, 5.04], [8.0, 7.95, 4.12], [3.01, 2.33, 3.57], [7.66, 8.3, 1.66], [2.39, 7.73, 5.14], [2.92, 4.77, 6.84], [7.68, 1.01, 7.09], [6.47, 6.02, 3.56], [4.86, 5.2, 8.92], [7.31, 7.44, 6.48], [0.94, 0.63, 6.4], [9.06, 8.64, 7.56], [0.86, 9.89, 4.03], [3.78, 1.74, 0.69], [6.6, 4.18, 6.61], [1.99, 10.22, 1.87]]}}, "density": {"method": "The volume that VASP's r²SCAN+rVV10 gave after the learned potential's quench.", "known_error": "It was 4% from the measured density (root mean square) in 45 oxide glasses and dense films.", "g_per_cm3": 9.11}, "thermal_conductivity": {"method": "Calculated by the harmonic theory of Allen and Feldman, in r²SCAN+rVV10 without spin, by our plane-wave PAW DFT code. That relaxed the cell's atoms again at its volume, to 0.003 eV/Å, and found its force constants by perturbation theory, at 500 eV and Γ. They were interpolated to 4×4×4 wavevectors, with the long-ranged forces of the Born charges. A mode's diffusivity sums its couplings to the others by the heat flux, and we gave that sum's delta function a Gaussian's standard deviation of 1.1 meV, which is four spacings of the lower half of the modes. The modes have Bose–Einstein statistics, and the structure is frozen at every temperature. Anharmonicity, the long free paths of sound waves, any electrons' heat and a film's interfaces are left out.", "known_error": "It usually reads low, and it failed its check on films. For about 55 bulk oxide glasses at room temperature, it gave a median 0.8 of the measured value, and 0.65 to 1.1 for eight in ten. About a quarter of those were measured as diffusivities, which we multiplied by our own heat capacities. For 19 oxide and nitride films the median was 0.8 too, but that range was 0.5 to 1.6, and it predicted the changes between one laboratory's films no better than assuming none. In–Zn and In–Ga–Zn oxides read 0.45 to 0.75, and no oxide of Hf or Zr could be checked. Other temperatures are nearly unchecked, and the cold values can be much lower still, as Si₃N₄'s was at 100 K.", "at_300_k_w_per_m_k": 0.866, "along_x_y_and_z_at_300_k_w_per_m_k": [0.836, 0.882, 0.88], "by_temperature_w_per_m_k": {"100 K": 0.414, "150 K": 0.58, "200 K": 0.707, "250 K": 0.799, "300 K": 0.866, "400 K": 0.949, "500 K": 0.996, "600 K": 1.02}}, "dielectric_response": {"method": "Perturbation theory in r²SCAN+rVV10 by our DFT code, on a shifted 2×2×2 mesh, with the ions' part from the harmonic modes at Γ. One soft mode can dominate that part in a cell.", "known_error": "These weren't themselves checked against measurements. In 356 oxide cells both constants were a median 2% above those of a method in VASP, whose static constant erred by about 25% against measured oxides. That one was 1.6 to 1.8 times too high for five of nine films with much La or Zr, and only 0.4 to 0.6 of the four highest measured constants, those of Nb₂O₅, SrTa₂O₆, LaLuO₃ and a bismuth borate.", "electronic_dielectric_constant": 4.34, "static_dielectric_constant": 20.4, "mean_born_charges_e": {"Hf": 4.96, "Mg": 2.23, "O": -2.46}}, "notes_on_the_results": {"remarks": ["1 of the 6 melts showed Bragg peaks at first, and ended amorphous only when cooled again, faster."]}, "run_times": ["r²SCAN+rVV10 relaxation, perturbation theory with a field and Allen–Feldman sums in our DFT code (100 atoms): 834 s on 16 vCPUs (AMD EPYC)."]}